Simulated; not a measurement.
{"formula": "BaCuIn6", "space_group": "P4/mmm", "property": "relaxed structure and formation energy", "method": {"name": "r²SCAN", "program": "dft", "known_error": "On alloys and other crystals with few anions or none in our tests, it missed measured formation enthalpies by 0.05 eV per atom and volumes by 1.5% on average. Its competing phases and elements may have used any of our builds. Put on one zero, their energies agreed within 0.13 meV per atom in nine of ten, but about one magnetic run in fifty ended in another state."}, "notes": ["A learned potential took the relaxation's first steps, and DFT finished it. No distortion of lower symmetry was looked for, except any that an order of spins or orbitals brings, so the crystal may be unstable against one.", "The hull is built from a list of measured and predicted phases of these elements, in the same method. Most of those were relaxed by a learned potential and then loosely by DFT, which in a few left the potential's cell as it was.", "In our tests the cohesive energies of 22 transition metals missed by 0.4 eV per atom on average, and a compound carries its elements' errors in proportion.", "The states at the Fermi level are averaged over about 0.1 eV.", "A label such as In1 counts that element's sites, in the structure's order.", "The formation energy is relative to bcc Ba, fcc Cu and tetragonal In.", "Our list of phases has no other structure of this formula, so none was compared."], "values": {"formation_energy_eV_per_atom": -0.324, "energy_above_hull_meV_per_atom": 26, "cohesive_energy_eV_per_atom": 2.86, "band_gap_eV": 0.0, "states_at_fermi_level_per_eV_per_atom": 0.24, "unenhanced_sommerfeld_coefficient_mJ_per_K2_per_mol_of_atoms": 0.58, "density_g_per_cm3": 6.98, "volume_Å3_per_atom": 26.46, "magnetic_order": "none", "dimensions_of_bonding": 3, "is_polar": false, "nearest_neighbours_Å": {"In–In": 2.79, "Cu–In": 2.83, "Ba–In": 3.71}, "neighbours": {"Ba": "16 In (8 at 3.71 and 8 at 3.88 Å)", "Cu": "8 In at 2.83 Å [cube]", "In1": "5 In (1 at 2.79 and 4 at 2.93 Å) and 4 Ba at 3.71 Å", "In2": "2 Cu at 2.83 Å, 7 In (1 at 2.90, 2 at 2.93 and 4 at 3.44 Å) and 2 Ba at 3.88 Å"}, "lowest_mixture_of_other_formulas": [{"formula": "BaIn4", "space_group": "I4/mmm", "share_of_atoms": 0.625, "formation_energy_eV_per_atom": -0.513, "structure_is_from": "the Materials Project"}, {"formula": "CuIn2", "space_group": "Fm-3m", "share_of_atoms": 0.375, "formation_energy_eV_per_atom": -0.078, "structure_is_by_analogy": true}], "energy_above_that_mixture_meV_per_atom": 26}, "structure": {"cell": {"a": 4.864, "c": 8.945}, "sites": [["Ba", "1a", 0, 0, 0], ["Cu", "1b", 0, 0, 0.5], ["In", "2h", 0.5, 0.5, 0.156], ["In", "4i", 0, 0.5, 0.3381]], "relaxed_in": "r²SCAN", "before_relaxation": {"source": "a calculated one from the Alexandria database", "space_group": "P4/mmm", "cell": {"a": 4.92, "c": 9.133}, "sites": [["Ba", "1a", 0, 0, 0], ["Cu", "1b", 0, 0, 0.5], ["In", "2h", 0.5, 0.5, 0.1545], ["In", "4i", 0, 0.5, 0.3385]]}}, "notes_on_the_results": {"notes": ["The relaxed crystal is itself among the listed phases, one from Alexandria.", "No moments survive from a start with parallel spins."]}, "run_times": {"relaxation_and_ground_state": ["The learned potential PET-MAD, first guess at the structure, which DFT may not use (8 atoms): 11 s on 4 vCPUs (Intel Xeon).", "r²SCAN single point, 4 runs (8 atoms): from 5 s (150 k-points, light settings) to 17 s (392 k-points) on 4 vCPUs (AMD EPYC), summing to 39 s.", "r²SCAN relaxation (8 atoms, 192 k-points, 5 steps): 18 s on 4 vCPUs (AMD EPYC).", "r²SCAN single point with band energies (8 atoms, 192 k-points, bands at 123 k-points): 7 s on 16 vCPUs (AMD EPYC).", "Together these used 6.4 vCPU-minutes."]}}